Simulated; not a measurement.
{"formula": "TiNiAl2", "space_group": "P4/mmm", "property": "optical response and colour of a metal", "method": {"name": "r²SCAN", "program": "dft", "known_error": "In our tests on 21 metals, its reflectance near 633 nm missed the measured one by 4 percentage points in the median, but by 19 to 28 in copper, TiN and AuAl₂, and in an earlier test by 38 in VN."}, "notes": ["The spectrum is that of independent particles, without local fields or spin–orbit coupling. The free electrons' damping isn't calculated, but taken as 0.1 eV. The transitions between bands are smeared by 0.1 eV, and their lifetimes, which would smooth peaks and dips, are left out.", "A reflectance is a flat surface's at normal incidence, and the colour is that of its mirror reflection in daylight. They and ε are means over polarisations. The film is free-standing and has that mean ε, and the sunlight is AM1.5G. The sphere is far smaller than the wavelength, and a value for a range is a mean over photon energy.", "These are the figures of the magnetic order that is given, and can change much with that order. The plasma energy and colour can be far off if the moments are false.", "The lowest plasmon is taken as the first energy at which ε₁ rises through zero with an ε₂ under 2, or under 5 if that zero is sharp. The strongest peak of energy loss can lie far higher. Over 8 eV ε₁ often grazes zero, so the plasmon can be many eV wide, and another zero could have counted. Its energy hasn't been tested against measurement."], "caution": "The crystal's structure or ground state is in some doubt; see the notes after the results.", "structure": {"cell": {"a": 3.845, "c": 3.789}, "sites": [["Ti", "1a", 0, 0, 0], ["Ni", "1c", 0.5, 0.5, 0], ["Al", "2e", 0, 0.5, 0.5]], "relaxed_in": "r²SCAN", "starting_structure": "a calculated one from the Alexandria database"}, "values": {"unscreened_plasma_energy_of_free_electrons_eV": 3.83, "least_unscreened_plasma_energy_over_polarisations_eV": 2.72, "polarisation_of_plasmon_and_onset": "across c", "lowest_plasmon_eV": 17.23, "interband_onset_eV": null, "reflectance_percent": {"450 nm": 47, "550 nm": 49, "633 nm": 53, "650 nm": 53}, "permittivity_at_633_nm": {"ε1": -0.53, "ε2": 17}, "interband_ε2": {"0.5 eV": 46, "0.75 eV": 64, "1 eV": 39, "1.25 eV": 29, "1.5 eV": 21, "2 eV": 17, "3 eV": 15, "5 eV": 10}, "plasmonic_quality_−ε1/ε2_at_633_nm": 0.03, "colour_CIELAB": {"L*": 76, "a*": 3, "b*": 3, "C*": 4}, "sunlight_absorbed_by_an_opaque_piece_percent": 43, "daylight_through_a_10_nm_film_percent": 30, "width_of_hyperbolic_range_eV": 0.0, "absorption_of_a_small_sphere_in_water_um2_per_um3": {"400 to 700 nm": 16, "700 to 1350 nm": 5.5}, "mean_interband_ε2_from_800_to_2500_nm": 41}, "ground_state": {"method": "r²SCAN", "program": "dft", "energy_above_hull_meV_per_atom": 97, "magnetic_order": "antiferromagnetic"}, "notes_on_the_results": {"notes": ["The free electrons' plasma energy is 3.83 eV (4.3 across c and 2.7 along c). The plasmon is given for light polarised across c, where the crystal conducts best. That polarisation's ε₁ first rises through zero at 2.75 eV, but with an ε₂ of 11 that is too damped to count as a plasmon. The lowest zero that is sharp, or has little loss, is the plasmon at 17.23 eV.", "Up to 8 eV, the mean ε₂ of the transitions between bands has local peaks of 73 at 0.7 eV and 11 at 6.1 eV. For light polarised across c, the ε₂ of the transitions between bands is already over 1 at 0.3 eV, the lowest energy that is looked at, so no onset is given. A clear window, in which it stays under 1 just above the plasmon, is looked for only where the plasmon lies under 5 eV.", "At 633 nm, by axis, ε is −2.8 + 17i across c and 4.1 + 18i along c. Depending on the polarisation, it reflects 54% across c and 49% along c, a contrast of 6 points by the unrounded values.", "The absorption of a small sphere of it in water has no strong, clear peak between 0.5 and 5 eV, but rises to 44 μm² per μm³ by 5 eV. The sphere's plasmon needs ε₁ near −3.5 and a small ε₂.", "From 4.39 eV to 5.99 eV, ε₁ is negative for one polarisation and positive for another, and that is the widest of several such stretches. But to count as hyperbolic it has to be larger in size than ε₂ in both, and no such range is 0.05 eV wide. Within that stretch it comes nearest at 5.32 eV, where ε is 2.2 + 10i across c and −3.7 + 11i along c.", "The remaining notes are on the crystal's structure and ground state.", "Another structure of this formula, one from Alexandria in space group P4/mmm too but with its atoms arranged differently, lies 83 meV per atom below the crystal.", "Only some starts reach its moments, and DFT often gives such a metal moments that the real one lacks, so this one's may not be real."]}, "run_times": {"this_property": ["r²SCAN single point with independent-particle optics (8 atoms, 1,960 k-points, 980-point k-mesh for the optics, 93 bands, k·p interpolation between the k-points, spin-polarised): 37 s on 16 vCPUs (Intel Xeon)."]}}